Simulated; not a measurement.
{"formula": "GaCl2", "space_group": "Pnna", "property": "refractive index and optical absorption", "method": {"name": "r²SCAN+rVV10 by independent particles, moved to HSE06's gap, without excitons, local fields, phonons or spin–orbit coupling", "program": "dft", "known_error": "In our tests on 54 crystals with direct gaps over 1.2 eV, it missed the refractive index measured below the gap by 3% on average, while Abbe numbers were about a quarter too high, and absorption near the edge was often only half the measured."}, "notes": ["The onsets rest on HSE06's gap, which is too narrow in such halides, and leave out excitons, which lower a real edge and so take back part of that error. In our tests on five, that gap lay from 1.5 eV under the measured edge of absorption to 0.3 above it.", "The remaining notes are on the crystal's structure and ground state.", "A real form can lie above another if it is made at high pressure or temperature. DFT can also misrank two forms, as r²SCAN puts rutile above anatase, and hcp Co above bcc.", "The gap of a halide in r²SCAN+rVV10 is typically 25 to 35% too narrow, by our tests."], "caution": "The crystal's structure or ground state is in some doubt; see the notes after the results.", "structure": {"cell": {"a": 7.139, "b": 9.377, "c": 9.414}, "sites": [["Ga", "4c", 0.25, 0, 0.1818], ["Ga", "4d", 0.6697, 0.25, 0.25], ["Cl", "8e", 0.0066, 0.046, 0.3155], ["Cl", "8e", 0.1643, 0.6814, 0.4489]], "relaxed_in": "r²SCAN+rVV10", "starting_structure": "a measured one from the Crystallography Open Database"}, "values": {"refractive_index_at_long_wavelengths": 1.88, "electronic_permittivity": 3.55, "refractive_index_at_589_nm": 1.93, "refractive_index_at_589_nm_by_polarisation": {"along a": 1.96, "along b": 1.92, "along c": 1.92}, "birefringence_at_long_wavelengths": 0.033, "birefringence_at_589_nm": 0.037, "abbe_number": 26, "onset_of_direct_absorption_at_1_per_μm_eV": 4.83, "onset_above_band_gap_eV": 0.28, "onset_of_direct_absorption_at_10_per_μm_eV": 5.02, "direct_absorption_at_589_nm_per_μm": 0, "efficiency_of_an_ideal_solar_cell_0.5_μm_thick_by_direct_absorption_percent": 0.0}, "ground_state": {"method": "r²SCAN+rVV10", "program": "dft", "energy_above_hull_meV_per_atom": 30, "magnetic_order": "none"}, "notes_on_the_results": {"notes": ["Every transition is moved up by 0.68 eV, which makes the least direct gap 4.55 eV, as in HSE06. That is also its band gap.", "The transition across r²SCAN+rVV10's least direct gap, at Γ, is forbidden or nearly so: its Kane energy 2|p|²/m is under 0.01 eV. The first transition at that point whose mean Kane energy is 1 eV or more lies 0.79 eV higher.", "Some polarisation reaches 1 per μm at 4.67 eV, and at 4.95 eV all of them do, a spread of 0.28 eV. By axis, it is first reached at 4.95 eV along a, 4.67 eV along b and 4.95 eV along c.", "Up to 12 eV, the mean ε₂, smoothed, has peaks of 3.4 at 5.6 eV, 5.0 at 6.9 eV, 3.8 at 8.3 eV and 3.5 at 9.5 eV.", "The remaining notes are on the crystal's structure and ground state.", "Its volume ends 6% smaller than in the measured structure from which it began, which is beyond the usual error.", "The crystal lies 30 meV per atom above another structure of this formula, one built by analogy with a form of GaBrCl, in space group C2/m."]}, "run_times": {"this_property": ["HSE06 single point with band energies (24 atoms, 12 k-points, bands at 8 k-points): 61 s on 16 vCPUs (AMD EPYC).", "r²SCAN+rVV10 single point with independent-particle optics (24 atoms, 36 k-points, 114 empty bands): 13 min on 4 vCPUs (AMD EPYC).", "r²SCAN+rVV10 single point with independent-particle optics (24 atoms, 36 k-points, 1 k-point for the optics, 56 empty bands): 18 s on 16 vCPUs (AMD EPYC).", "Together these used 74 vCPU-minutes."]}}